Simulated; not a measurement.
{"formula": "Cs2Al2As2O7", "space_group": "Imm2", "property": "surface energy and band edges", "of": {"face": "(0 1 1)", "terminations": ["half a plane of Cs, with O at 0.79 Å beneath it as cut", "half a plane of Cs, with 2 O at 0.33 Å beneath it as cut"]}, "method": {"name": "r²SCAN on a slab", "program": "dft"}, "notes": ["The cut leaves half of one plane on each side, and a face that ends in a whole plane can have very different values.", "The cut breaks 24.4 Cs–O (3.14 to 3.94 Å), 2.7 Al–O (1.77 Å) and 2.7 Cs–As (3.86 Å) bonds per nm², for the two new faces together.", "The slab's two sides differ, so its energy and stress are their means, and any pair of numbers is in the order of the terminations.", "The slab is bare and stoichiometric. A learned potential (PET-OMat) chose its cut.", "The remaining notes are on the crystal's structure and ground state.", "The gap in r²SCAN is typically 20 to 30% too narrow, by our tests."], "caution": "Some of these results are doubtful; see the notes after them.", "structure": {"cell": {"a": 5.485, "b": 10.058, "c": 8.894}, "sites": [["Cs", "2a", 0, 0, 0], ["Cs", "2b", 0, 0.5, 0.1463], ["Al", "4d", 0, 0.162, 0.406], ["As", "4d", 0, 0.2984, 0.7269], ["O", "2a", 0, 0, 0.3429], ["O", "4d", 0, 0.1608, 0.6049], ["O", "8e", 0.2433, 0.2464, 0.8437]], "relaxed_in": "r²SCAN", "starting_structure": "a calculated one from the Materials Project", "slab": {"atoms": 78, "thickness_A": 20.0, "surface_cell": {"a": 7.25, "b": 10.62, "gamma": 73.0}}}, "values": {"mean_surface_energy_J_per_m2": null, "ionisation_energy_eV": null, "electron_affinity_eV": null}, "ground_state": {"method": "r²SCAN", "program": "dft", "energy_above_hull_meV_per_atom": 0, "magnetic_order": "none"}, "notes_on_the_results": {"notes": ["As cut, the slab has an electric field inside, from a polar cut or from charge that passes between its sides, and it wasn't relaxed. Another termination of this face needn't have one. Such a field tilts a slab's levels, and makes its energy depend on its thickness. So its figures are unreliable, and none is given as a value."], "on_the_method": {"known_error": "None applies, since it gives no value."}}, "run_times": {"this_property": ["The learned potential PET-OMat, first guess at the structure, which DFT may not use (13 atoms): 15 s on 4 vCPUs (AMD EPYC).", "The learned potential PET-OMat, screening and relaxations of candidate slabs, 3 runs (at most 128 atoms): from 2.8 min (1 face) to 19 min (12 faces) on 16 vCPUs (AMD EPYC), summing to 27 min.", "r²SCAN single point, 35 runs: from 13 s (52 atoms, 6 k-points, cell with vacuum) to 9.1 min (130 atoms, 32 k-points, cell with vacuum) on 16 vCPUs (AMD EPYC), summing to 53 min.", "r²SCAN single point, 8 runs: from 10 s (13 atoms, 4×4×4 k-mesh) to 34 s (26 atoms, 40 k-points) on 4 vCPUs (AMD EPYC), summing to 3.3 min.", "r²SCAN relaxation in a fixed cell, 14 runs (cell with vacuum): from 26 s (52 atoms, 6 k-points, 5 steps) to 4.6 min (78 atoms, 20 k-points, 9 steps) on 16 vCPUs (AMD EPYC), summing to 24 min.", "r²SCAN single point with band energies, 6 runs (cell with vacuum): from 55 s (52 atoms, 12 k-points, bands at 22 k-points) to 5.3 min (78 atoms, 48 k-points, bands at 17 k-points) on 16 vCPUs (AMD EPYC), summing to 20 min.", "r²SCAN single point with band energies (13 atoms, 32 k-points, bands at 1 k-point): 10 s on 4 vCPUs (AMD EPYC).", "HSE06 single point with band energies (13 atoms, 32 k-points, bands at 2 k-points): 51 s on 16 vCPUs (Intel Xeon).", "HSE06 single point, 6 runs (cell with vacuum): from 65 s (39 atoms, 6 k-points) to 2.8 min (78 atoms, 4 k-points) on 16 vCPUs (AMD EPYC), summing to 13 min.", "Together these used 37 vCPU-hours.", "These runs were for 9 cuts of its faces together."]}}